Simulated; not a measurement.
{"material": "amorphous Sb₂₁As₁₀Se₆₉", "nominal_atomic_percent": {"As": 10.0, "Sb": 21.0, "Se": 69.0}, "how_its_cells_were_made": "A learned potential (a NEP) cooled 6 melts of about 100 atoms (starting temperature 1200 K) at 0.7 K/ps, under 0.3 GPa, and another, PET-MAD, annealed them. VASP, in r²SCAN+rVV10 without spin, then relaxed each glass's atoms and volume at 0 K. The melts were cooled under a load, which was chosen to bring six trial glasses near their measured densities. So fast a quench leaves more disorder than a real glass has, and the composition may really crystallise or unmix.", "cell": "Number 5 of 6. One cell's values scatter about the glass's.", "atoms_in_the_cell": {"As": 10, "Sb": 20, "Se": 67}, "structure": {"method": "A learned potential's quench, last relaxed in r²SCAN+rVV10 by our DFT code.", "cubic_cell_side_angstrom": 14.217, "positions_angstrom": {"As": [[11.17, 10.55, 6.8], [12.19, 11.19, 10.55], [1.98, 2.26, 11.53], [9.33, 7.4, 12.16], [13.66, 4.91, 8.81], [7.38, 10.66, 6.19], [3.68, 13.12, 10.94], [3.72, 5.12, 4.06], [3.79, 5.9, 11.79], [1.75, 9.26, 10.38]], "Sb": [[9.84, 12.03, 12.99], [6.25, 7.25, 0.11], [5.53, 3.45, 1.52], [7.28, 0.04, 0.79], [3.48, 2.55, 6.82], [11.18, 6.99, 6.21], [0.01, 5.53, 3.31], [12.72, 9.4, 14.13], [7.27, 4.28, 8.18], [1.19, 12.21, 1.56], [6.93, 0.24, 4.73], [14.16, 5.81, 12.83], [9.54, 11.7, 2.95], [9.02, 4.12, 13.51], [8.07, 7.76, 8.88], [12.13, 3.22, 5.28], [0.3, 1.77, 2.53], [13.45, 9.5, 3.8], [1.91, 13.3, 7.79], [12.6, 13.38, 4.74]], "Se": [[6.82, 12.63, 2.9], [3.15, 4.23, 8.76], [9.58, 2.45, 5.48], [7.34, 8.91, 3.17], [9.81, 11.02, 10.53], [5.8, 9.29, 4.91], [7.0, 11.79, 13.23], [10.14, 9.79, 0.14], [7.74, 2.3, 2.23], [5.81, 5.65, 2.93], [1.69, 10.08, 2.84], [1.81, 9.4, 7.93], [12.39, 13.07, 8.99], [8.67, 0.47, 12.23], [2.34, 6.27, 2.45], [4.37, 0.84, 4.12], [12.4, 12.49, 12.6], [13.45, 11.28, 6.31], [6.79, 10.02, 8.44], [9.85, 13.68, 1.14], [0.33, 2.7, 8.05], [4.01, 0.59, 1.8], [9.85, 1.45, 8.63], [0.91, 3.31, 4.54], [11.77, 8.59, 8.2], [1.06, 13.85, 3.89], [10.68, 9.28, 4.79], [5.9, 6.3, 8.96], [14.04, 7.09, 5.41], [5.9, 3.27, 6.17], [3.58, 11.16, 12.7], [7.01, 8.17, 12.03], [2.62, 4.08, 13.03], [3.78, 12.49, 1.41], [6.15, 12.69, 6.58], [3.79, 0.86, 12.37], [12.79, 1.46, 7.11], [2.2, 5.71, 7.08], [4.03, 9.8, 10.72], [10.42, 5.63, 3.7], [12.52, 7.79, 12.11], [7.57, 0.84, 8.74], [11.45, 4.77, 7.96], [9.27, 5.14, 11.16], [11.22, 0.46, 10.32], [3.31, 11.11, 7.39], [6.17, 9.65, 1.27], [9.45, 6.52, 0.23], [13.27, 4.11, 11.06], [9.83, 12.98, 5.16], [12.62, 7.71, 1.87], [1.8, 6.76, 10.6], [3.91, 6.74, 5.86], [4.05, 0.5, 8.35], [12.88, 4.03, 0.41], [3.68, 7.36, 13.66], [1.39, 13.01, 10.34], [7.03, 13.29, 11.42], [1.38, 10.7, 13.23], [8.46, 7.13, 6.42], [12.77, 1.94, 13.53], [11.97, 1.66, 3.1], [6.5, 2.57, 9.96], [6.36, 4.14, 13.36], [8.72, 4.5, 4.7], [12.35, 11.86, 2.57], [0.75, 1.14, 13.32]]}}, "density": {"method": "The volume that VASP's r²SCAN+rVV10 gave after the learned potential's quench.", "known_error": "It was about 4% under the measured density in 32 chalcogenide glasses and films.", "g_per_cm3": 4.9}, "thermal_conductivity": {"method": "Calculated by the harmonic theory of Allen and Feldman, in r²SCAN+rVV10 without spin, by our plane-wave PAW DFT code. That relaxed the cell's atoms again at its volume, to 0.003 eV/Å, and found its force constants by perturbation theory, at 300 eV and Γ. They were interpolated to 4×4×4 wavevectors. The long-ranged forces of the Born charges are left out in this cell, where the filled and empty levels at that k-point, which may be a defect's, lie within 0.5 eV, and the levels there are smeared by 0.05 eV. A mode's diffusivity sums its couplings to the others by the heat flux, and we gave that sum's delta function a Gaussian's standard deviation of 0.35 meV, which is four spacings of the lower half of the modes. The modes have Bose–Einstein statistics, and the structure is frozen at every temperature. Anharmonicity, the long free paths of sound waves, any electrons' heat and a film's interfaces are left out.", "known_error": "It usually reads low, and it failed its check on changes. For about 35 chalcogenide glasses and films at room temperature, it gave a median of about 0.75 of the measured value, and 0.6 to 1.15 for eight in ten. Most bulk selenides read about 0.7, as did Ge₂Sb₂Te₅, the best-measured film, while one laboratory's films and two Te-rich glasses mostly read high. It followed the changes among bulk Ge–Ga–Se glasses, but among like tellurides it did worse than assuming none. Other temperatures are unchecked, and many such glasses soften or crystallise below 600 K.", "at_300_k_w_per_m_k": 0.163, "along_x_y_and_z_at_300_k_w_per_m_k": [0.139, 0.189, 0.163], "by_temperature_w_per_m_k": {"100 K": 0.15, "150 K": 0.158, "200 K": 0.161, "250 K": 0.163, "300 K": 0.163, "400 K": 0.164, "500 K": 0.165, "600 K": 0.165}}, "run_times": ["r²SCAN+rVV10 relaxation, perturbation theory and Allen–Feldman sums in our DFT code (97 atoms): 907 s on 16 vCPUs (AMD EPYC)."]}